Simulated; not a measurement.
{"film": "amorphous In–Ga–Zn oxide (In:Ga:Zn = 2:3:1)", "defect": "an oxygen vacancy", "method": "Plane-wave PAW DFT in VASP 6.6.1, with the potentials In_d, Ga_d_GW, Zn, O and H, at 450 eV, in a periodic amorphous cell of about 72 metal atoms, made self-consistent at the one k-point (¼, ¼, ¼). Each run begins with a rough one in PBEsol, which in a charged cell gives a BRMIX warning, as it starts from neutral atoms. Every run is a single point at a structure that r²SCAN relaxed in our DFT code, in a cell that a learned potential had quenched. A defect's structure is a minimum from a search about one site. It needn't be the lowest there, nor its charge the stable one. The cell has one defect for about 100 O, and a uniform background cancels any charge. Its O are matched to the perfect film's by the least movement, which also names any vacant site, and a distance from the defect is from the nearest of that site and its H. r²SCAN and LAK are meta-GGAs, and HSE06 is a screened hybrid. A quadrupole coupling, as NMR sees it, is C_Q = eQV_zz/h, where V_zz is the largest principal value in size of the electric field gradient at the nucleus, with the atoms at rest and no spin. η is that tensor's asymmetry, from 0 to 1, and near 1 the sign of C_Q means little. Q is 2.85783 for ²H, −25.58 for ¹⁷O, 772 for ¹¹⁵In, 107 for ⁷¹Ga and 122 for ⁶⁷Zn, in mb (Pyykkö, Mol. Phys. 116, 1328, 2018), the last good to 8%. The cores are frozen, so their polarisation is left out. The atoms described are any H, any hydroxyl's O, the nearest metal to any H on metal and, where electrons are trapped, the nearby metal or pair of metals whose spheres gain most s electrons in r²SCAN. Beside an H, those must also match the metals that hold the electrons in our DFT code. If that leaves no O or no metal, the most changed one is added, which is that within 4 Å whose 1s level the defect moves most, up or down. In, Ga and Zn count as bonded to O within 2.65, 2.35 and 2.5 Å, and to H within 2.45, 2.2 and 2.25, and H to O within 1.3.", "film's_making": "The film is modelled by 8 cubic, periodic and stoichiometric cells of 174 atoms, with no surface and no hydrogen of their own. A learned potential cooled each from a melt, at 10 K/ps from 1,900 to 700 K, at no pressure. r²SCAN relaxed the cells to zero pressure, though a cube keeps a shear stress of about 1 GPa, and aged them: it put a vacancy (neutral, and +2) or a proton at each O, or a hydride beside each metal atom, relaxed, undid that and relaxed again, and kept any form that was over 0.04 eV lower with no O–O or metal–metal bond. A wider search can still find lower ones. A sputtered or ALD film isn't made so, and its structure may differ.", "known_errors": "Against PySCF's r²SCAN with all electrons in 11 small molecules, the gradients at In, Ga and Zn were on average 10 to 12% too small with the usual potentials, and 2 to 4% with semicore ones, which free the next s and p shells. With either they were about 4% too small at O, and 3% too large at H. In four cells of amorphous InGaZnO₄, semicore potentials raised In's by 10%, Ga's by 9% and Zn's by 4%. No value here is corrected for that. In five defects' cells with the usual potentials, a cutoff of 600 eV or four k-points moved an element's in r²SCAN by under 1% on average. No larger cell was tried, and no second code has repeated a film.", "lab_check": "Against seven measured couplings of Zn, Ga and O in crystalline oxides and hydroxides, r²SCAN's median miss was 20%, which misses our bar of 15%, LAK's 20% and HSE06's 18%. r²SCAN's were 20 to 26% too small at three Ga, 43% at the one Zn, and up to 17% too large at three O. With semicore potentials, which we tried afterwards, its median miss was 18%. We found none at In or H, or in a film.", "series": "Quadrupole couplings: oxygen vacancies in amorphous In–Ga–Zn oxide (In:Ga:Zn = 2:3:1)", "cell": {"name": "cell 1, site 86", "atoms_with_no_defect": "In24 Ga36 Zn12 O102", "side_Å": 13.03, "film's_density_g/cm³": 5.81}, "charge": "0", "metals_about_the_vacant_site_in_the_perfect_film": "InGa2", "atoms_within_4_Å_of_the_defect_or_described_below,_by_their_numbers_in_this_cell,_xyz_in_Å": "the vacant site: 0.00 0.00 0.00; In 8: -0.40 -0.81 0.99; Ga 29: -1.26 1.20 -0.51; O 81: 0.97 1.52 1.52; Ga 35: 2.23 0.82 0.35; O 140: 2.47 -0.98 -0.19; O 156: 0.04 -2.72 0.16; O 159: -0.08 2.70 -0.65; O 132: 1.17 -1.11 2.44; O 97: -1.78 0.91 -2.36; O 147: -1.95 -0.82 2.41; In 16: 1.59 -2.61 -1.32; O 145: 2.60 1.84 -1.07; O 169: 0.58 -1.67 -2.94; Zn 64: -0.48 -0.13 -3.42; Zn 67: 0.92 0.60 3.31; O 83: -2.76 2.20 0.00; Ga 53: 1.11 2.74 -2.09; Ga 32: 0.55 3.36 1.22; O 154: 0.97 1.33 -3.43; O 162: 3.60 0.50 1.58; O 120: -3.87 -0.91 0.12", "about_this_form": ["The perfect film here is a lower form of the cell, to which the search for this defect led."], "nuclei": [{"nucleus": "¹⁷O of atom 162", "is": "the most changed O within 4 Å", "neighbours_(and_how_many_O_each_metal_has)": "Ga at 1.87 Å (4 O), Zn at 1.89 Å (4 O), In at 2.15 Å (6 O), In at 2.20 Å (6 O)", "from_the_defect_Å": 3.97, "in_the_perfect_film": "Zn at 1.89 Å (4 O), Ga at 2.06 Å (5 O), In at 2.12 Å (6 O), In at 2.14 Å (6 O)", "moved_from_there_Å": 0.09, "in_the_perfect_film_in_r²SCAN": {"C_Q_MHz": 1.77, "η": 0.53}, "C_Q_MHz": {"r²SCAN": 1.06, "LAK": 1.04, "HSE06": 1.11}, "η": {"r²SCAN": 0.91, "LAK": 0.87, "HSE06": 0.92}}, {"nucleus": "¹¹⁵In of atom 8", "is": "a metal with a share of the trapped electrons", "neighbours": "O at 2.10, 2.13 and 2.16 Å; nearest metal Ga at 2.65 Å", "from_the_defect_Å": 1.34, "in_the_perfect_film": "O at 2.04, 2.06, 2.08, 2.15 and 2.38 Å; nearest metal Ga at 2.96 Å", "moved_from_there_Å": 0.88, "s_electrons_gained_in_r²SCAN": 0.13, "in_the_perfect_film_in_r²SCAN": {"C_Q_MHz": -174, "η": 0.62}, "C_Q_MHz": {"r²SCAN": -283, "LAK": -296, "HSE06": -302}, "η": {"r²SCAN": 0.98, "LAK": 0.92, "HSE06": 0.94}}, {"nucleus": "⁷¹Ga of atom 29", "is": "a metal with a share of the trapped electrons", "neighbours": "O at 1.88, 1.91 and 1.95 Å; nearest metal In at 2.65 Å", "from_the_defect_Å": 1.81, "in_the_perfect_film": "O at 1.84, 1.84, 1.89 and 1.93 Å; nearest metal Zn at 2.84 Å", "moved_from_there_Å": 0.14, "s_electrons_gained_in_r²SCAN": 0.09, "in_the_perfect_film_in_r²SCAN": {"C_Q_MHz": -22.4, "η": 0.29}, "C_Q_MHz": {"r²SCAN": -19.8, "LAK": -21.3, "HSE06": -20.5}, "η": {"r²SCAN": 0.27, "LAK": 0.24, "HSE06": 0.26}}], "other_atoms_within_4_Å": {"columns": "the atom (and its neighbours), its distance from the defect in Å, C_Q in MHz in the perfect film in r²SCAN, the same here in r²SCAN, LAK and HSE06, and η here in r²SCAN", "rows": ["O 81 (Ga2Zn, was Ga2Zn2) 2.36 -2.66 4.81 4.60 4.98 0.77", "Ga 35 (4 O, was 5 O) 2.40 12.9 25.0 25.1 25.9 0.56", "O 140 (In2Ga2) 2.66 1.97 -2.63 -2.51 -2.70 0.96", "O 156 (In2Ga, was In3Ga) 2.73 -3.28 4.60 4.27 4.81 0.55", "O 159 (Ga3) 2.78 5.36 5.36 5.12 5.51 0.10", "O 132 (In3Zn) 2.93 -2.30 -2.89 -2.74 -3.07 0.47", "O 97 (GaZn3) 3.09 3.40 3.24 3.11 3.36 0.42", "O 147 (InGa2) 3.21 4.61 4.47 4.09 4.74 0.47", "In 16 (5 O) 3.33 -232 190 187 199 0.93", "O 145 (InGa2) 3.36 3.97 3.96 3.73 4.10 0.43", "O 169 (InGaZn) 3.43 4.67 4.59 4.19 4.84 0.11", "Zn 64 (4 O) 3.46 -21.0 -19.6 -19.9 -20.4 0.30", "Zn 67 (4 O) 3.49 -18.2 15.9 16.2 16.4 0.60", "O 83 (GaZn2) 3.53 5.52 4.73 4.42 4.89 0.64", "Ga 53 (5 O) 3.62 -6.8 -10.7 -10.7 -11.1 0.72", "Ga 32 (5 O) 3.62 -15.9 -10.5 -10.7 -10.8 0.90", "O 154 (InGaZn2) 3.81 -2.41 -2.51 -2.38 -2.66 0.96", "O 120 (InGaZn) 3.97 5.00 5.07 4.65 5.30 0.12"]}, "run_times": ["r²SCAN ground state, with core levels and field gradients, in VASP, 2 runs (173 to 174 atoms): 734 to 935 s each on 16 vCPUs (AMD EPYC).", "LAK ground state, with core levels and field gradients, in VASP (173 atoms): 705 s on 16 vCPUs (AMD EPYC).", "HSE06 ground state, with core levels and field gradients, in VASP (173 atoms): 4,317 s on 16 vCPUs (AMD EPYC)."]}